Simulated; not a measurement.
{"formula": "PdSeBr3", "space_group": "C2/c", "property": "electric field gradients and quadrupole couplings", "method": {"name": "r²SCAN+rVV10", "program": "dft", "known_error": "In our tests on 74 crystals, 83 quadrupole couplings of various elements lay typically 10% from the measured ones, and within 25% four times in five, though small ones can be far off."}, "notes": ["The gradients are for atoms at rest. Vzz is the tensor's principal value of largest size. A coupling is the size of eQVzz/h, for the isotope's tabulated quadrupole moment Q (Stone, IAEA, INDC(NDS)-0833, 2021). A site's number counts its element's sites in the structure's order."], "caution": "The crystal's structure or ground state is in some doubt; see the notes after the results.", "values": {"sites": {"Pd": {"Vzz_1e21_V_per_m2": null}, "Se": {"Vzz_1e21_V_per_m2": -49.3, "asymmetry": 0.57}, "Br1": {"Vzz_1e21_V_per_m2": -36.3, "asymmetry": 0.17, "Vzz_axis": "at 89° to its shortest bond (to Pd)", "isotope": "79Br", "quadrupole_coupling_size_MHz": 271, "highest_NQR_line_MHz": 136}, "Br2": {"Vzz_1e21_V_per_m2": 69.1, "asymmetry": 0.17, "Vzz_axis": "towards a neighbouring Se", "isotope": "79Br", "quadrupole_coupling_size_MHz": 516, "highest_NQR_line_MHz": 259}, "Br3": {"Vzz_1e21_V_per_m2": 40.6, "asymmetry": 0.62, "Vzz_axis": "towards a neighbouring Pd", "isotope": "79Br", "quadrupole_coupling_size_MHz": 303, "highest_NQR_line_MHz": 161}}}, "structure": {"cell": {"a": 6.616, "b": 15.338, "c": 12.361, "beta": 92.61}, "sites": [["Pd", "8f", 0.0603, 0.1985, 0.4173], ["Se", "8f", 0.0606, 0.0676, 0.1552], ["Br", "8f", 0.1368, 0.3501, 0.4765], ["Br", "8f", 0.1738, 0.0469, 0.8895], ["Br", "8f", 0.262, 0.2315, 0.1786]], "relaxed_in": "r²SCAN+rVV10", "starting_structure": "a calculated one from the Alexandria database"}, "ground_state": {"method": "r²SCAN+rVV10", "program": "dft", "energy_above_hull_meV_per_atom": 59, "magnetic_order": "none"}, "notes_on_the_results": {"notes": ["In 10²¹ V/m², Vzz comes out as −16.7 (asymmetry 0.32) at Pd. That isn't given as a value, since it's what is left of large parts that cancel, on which our codes have disagreed.", "By Löwdin's projections, Br1's p orbital along the axis of Vzz holds 1.98 electrons, and the two across it 1.67 each on average; Br2's p orbital along the axis of Vzz holds 1.29 electrons, and the two across it 1.93 each on average; Br3's p orbital along the axis of Vzz holds 1.54 electrons, and the two across it 1.89 each on average. These counts move charge from anions to cations, so they compare only between sites with like neighbours, and to about 0.03 electron. In our tests such counts followed large changes of a gradient, but not always those of about 10%.", "The remaining notes are on the crystal's structure and ground state.", "The crystal's relaxation moved far from the starting structure.", "In our tests on compounds of Rh, Ir, Pd, Pt or Au with oxygen or a halogen, so narrow a gap in r²SCAN+rVV10 was typically 45 to 65% narrower than HSE06's, which may itself be too wide."]}, "run_times": {"this_property": ["r²SCAN+rVV10 single point with electric field gradients (20 atoms, 72 k-points): 30 s on 16 vCPUs (Intel Xeon).", "r²SCAN+rVV10 single point (20 atoms, 72 k-points): 24 s on 16 vCPUs (Intel Xeon).", "Together these used 14 vCPU-minutes."]}}